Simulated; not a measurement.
{"formula": "InSb", "space_group": "P6_3mc", "property": "lattice thermal conductivity", "of": {"temperature_K": 300}, "method": {"name": "the phonons' Boltzmann equation with three-phonon, four-phonon and isotope scattering, and wave-like tunnelling between branches, on forces from r²SCAN+rVV10", "program": "The DFT code, phono3py 4.13 and FourPhonon 1.3, with our own scripts for the force constants", "known_error": "In our test of r²SCAN near 300 K on 44 crystals that are bonded in three dimensions, it lay typically 13% above single crystals' measured values and 50% above polycrystals', and one in ten was off by a factor of 2."}, "notes": ["The conductivity is a mean over directions, for the perfect lattice as it is at 0 K, whether or not that survives to this temperature.", "The force constants were fitted to the forces in 108 randomly displaced supercells, without the long-range forces of Born charges, for which the crystal's gap in r²SCAN+rVV10 is too narrow.", "The strongest bonds set the cubic forces' share, which says little of a loosely held atom.", "The carriers' medians are weighted by the heat that each mode carries, and that of the free path needn't be the product of the other two. These medians follow whichever modes still carry the heat, so more scattering can raise them.", "Branches are counted from the lowest at each wavevector.", "The phonons' mesh has 3,971 wavevectors, and a listed mode's share of the heat is that of all its equivalent wavevectors together. The modes nearest Γ also stand for the longer waves that the mesh misses, so their shares, and those of the lowest frequencies, depend on the mesh. The four-phonon rates are sampled at random, so the lifetime and share of a mode that is scattered mostly that way can be far off.", "The grains' walls are taken to scatter every phonon.", "Wavevectors q are in the reciprocal axes of the conventional cell.", "The values leave out spin–orbit coupling.", "The remaining notes are on the crystal's structure and ground state.", "A real form can lie above another if it is made at high pressure or temperature. DFT can also misrank two forms, as r²SCAN puts rutile above anatase, and hcp Co above bcc.", "With spin–orbit coupling a gap in r²SCAN+rVV10 is usually too narrow, so it needn't be nearer the real one than the gap without."], "caution": "The crystal's structure or ground state is in some doubt; see the notes after the results.", "values": {"conductivity_W_per_m_K": 11, "conductivity_by_axis_W_per_m_K": {"a": 12, "b": 12, "c": 11}, "isotopically_pure_conductivity_W_per_m_K": 11, "conductivity_in_100_nm_grains_W_per_m_K": 4.9, "lattice_thermal_diffusivity_mm2_per_s": 9.9, "isochoric_heat_capacity_MJ_per_m3_K": 1.16, "heat_carriers": {"median_free_path_nm": 160, "median_speed_km_per_s": 1.8, "median_lifetime_ps": 69, "percent_of_heat_capacity_that_carries_half_the_heat": 1.5}, "frequency_below_which_heat_is_carried_cm-1": {"50%": 33, "90%": 74}, "percent_of_heat_by_frequency_cm-1": {"0 to 20": 28, "20 to 40": 36, "40 to 60": 22, "60 to 80": 5, "80 to 100": 2, "100 to 120": 4, "over 120": 3}, "percent_of_heat_by_branch": {"1": 25, "2": 29, "3": 16, "4": 7, "5": 18, "6": 2, "7 to 12": 3}, "modes_that_carry_the_most_heat": [{"branch": 3, "at": "q = (1/19, 0, 0)", "equivalent_wavevectors": 6, "frequency_cm-1": 16, "speed_km_per_s": 3.7, "lifetime_ps": 460, "percent_of_heat": 4.5}, {"branch": 2, "at": "q = (1/19, 0, 1/11)", "equivalent_wavevectors": 12, "frequency_cm-1": 13, "speed_km_per_s": 2.1, "lifetime_ps": 720, "percent_of_heat": 4.0}, {"branch": 2, "at": "q = (1/19, 0, 0)", "equivalent_wavevectors": 6, "frequency_cm-1": 8, "speed_km_per_s": 1.8, "lifetime_ps": 1200, "percent_of_heat": 2.8}, {"branch": 3, "at": "q = (1/19, 0, 1/11)", "equivalent_wavevectors": 12, "frequency_cm-1": 21, "speed_km_per_s": 3.5, "lifetime_ps": 180, "percent_of_heat": 2.7}, {"branch": 1, "at": "q = (1/19, 0, 1/11)", "equivalent_wavevectors": 12, "frequency_cm-1": 11, "speed_km_per_s": 1.8, "lifetime_ps": 620, "percent_of_heat": 2.4}, {"branch": 1, "at": "q = (1/19, 0, 0)", "equivalent_wavevectors": 6, "frequency_cm-1": 7, "speed_km_per_s": 1.7, "lifetime_ps": 850, "percent_of_heat": 1.7}, {"branch": 2, "at": "q = (1/19, 0, 2/11)", "equivalent_wavevectors": 12, "frequency_cm-1": 19, "speed_km_per_s": 2.2, "lifetime_ps": 310, "percent_of_heat": 1.4}, {"branch": 3, "at": "q = (0, 0, 1/11)", "equivalent_wavevectors": 2, "frequency_cm-1": 16, "speed_km_per_s": 4.0, "lifetime_ps": 370, "percent_of_heat": 1.4}], "heat_capacity_weighted_anharmonic_linewidth_percent_of_frequency": 1.2, "cubic_forces_at_classical_thermal_displacements_percent_of_harmonic": 19, "four_phonon_percent_of_heat_carrying_phonons_scattering": 27, "tunnelling_percent_of_conductivity": 0}, "measured": ["Measured on InSb (sphalerite, F-43m): thermal conductivity 16 W/(m K) (300 K).", "Measured on InSb (zincblende, F-43m): thermal conductivity 17 W/(m K) (298 K).", "Measured on InSb (cubic, F-43m): thermal conductivity 0.17 W/(cm K) (300 K).", "Measured on InSb (F-43m): thermal conductivity 18 W/(m K) (1e+17 carriers per cm³, 273 K, n-type).", "Measured on InSb (F-43m): thermal conductivity 0.166 W/(cm K), or 16.6 W/(m K) (300 K, lattice part).", "Measured on InSb (zincblende, F-43m): thermal conductivity 18 W/(m K) (298 K).", "Measured on InSb (F-43m): thermal conductivity 0.18 W/(cm K) (300 K).", "Measured on InSb (F-43m): thermal conductivity 0.16 W/(cm K), or 16 W/(m K) (300 K, lattice part, n-type).", "Measured on InSb (F-43m): thermal conductivity 16 W/(m K) (300 K, lattice part)."], "structure": {"cell": {"a": 4.597, "c": 7.575}, "sites": [["In", "2b", "1/3", "2/3", 0], ["Sb", "2b", "1/3", "2/3", 0.3737]], "relaxed_in": "r²SCAN+rVV10", "starting_structure": "a calculated one from the Materials Project"}, "ground_state": {"method": "r²SCAN+rVV10", "program": "dft", "energy_above_hull_meV_per_atom": 9, "magnetic_order": "none"}, "notes_on_the_results": {"notes": ["The conductivity would be 49% higher without four-phonon scattering, and 2% lower in the relaxation-time approximation.", "Our own correction for the longest sound waves, which phono3py's mesh samples poorly, gives 9% of the conductivity.", "A separate calculation of its harmonic spectrum, by frozen waves, found no imaginary mode at its own wavevectors.", "The remaining notes are on the crystal's structure and ground state.", "The crystal lies 9 meV per atom above another structure of this formula, a measured one (COD 9008853) in space group F-43m.", "In r²SCAN+rVV10, a gap as narrow as this crystal's is often half the real one, or less."]}, "run_times": {"this_property": ["Drawing of randomly displaced supercells: 1 s on 4 vCPUs (AMD EPYC).", "r²SCAN+rVV10 single point, 112 runs: from 7 s (16 atoms, 3×3×3 k-mesh) to 52 s (32 atoms, 60 k-points) on 16 vCPUs, summing to 30 min.", "phono3py and FourPhonon, phonon Boltzmann transport with three-phonon scattering and randomly sampled four-phonon processes, after a fit of force constants to given forces (4 atoms, 3,971 three-phonon q-points): 3.5 min on 16 vCPUs (Intel Xeon).", "Together these used 8.9 vCPU-hours."]}}